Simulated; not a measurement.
{"material": "amorphous SiO₂/largely crystalline HfO₂ with an oxide layer of 75% Li and 25% Ca", "family": "dipole layers between amorphous silica and largely crystalline hafnia", "design": {"dopant": "Li", "codopant": "Ca", "share": 25}, "added_cations_1e14_per_cm2": {"Ca": 1.81, "Li": 5.44}, "method": "Learned potentials made this structure. NEP89 quenched the two films, and PET-MAD relaxed them, and then, with every mass set to 25 u, melted the middle of the stack at 5000 K, held it at 3200 K for 4.5 ps, cooled it to 1400 K in 9 ps and then to 100 K, and relaxed it. r²SCAN at 500 eV (PAW, Γ point, dipole correction) then relaxed it for up to 12 steps, towards 0.12 eV/Å. Atoms tagged 0 stayed where the potentials put them, and those tagged 2 moved as one body. The undoped stacks' and crystalline oxides' values were calculated beforehand in the DFT code, with the same PAW files. A threshold shift is the vacuum step of a blank, which is the same stack with a layer of HfO₂, less this stack's.", "check_against_measurements": "This method missed its check: for six elements, differences between mean shifts were 0.32 V off, where 0.25 was allowed and predicting no change gives 0.44. That supports a large change's direction, and not its size. The other quantities are unchecked. No measured shift was compared for Ca. No measured shift was compared for Li.", "limits": "There is no silicon channel, gate metal or fixed charge, and the layer was put at the interface by hand. The potentials have no explicit long-range electrostatics. PET-MAD's energies favour large dipoles more than r²SCAN's do, so it probably exaggerates differences between layers. The slab's free faces can set its gap. The melt's height is fixed by an assumed volume for each oxide, which the added thickness mostly repeats.", "note": "This is one small glass. Its step scatters from glass to glass by 0.6 to 1.2 V, depending on the layer, so only the mean of many is a prediction. A state's shares are as the DFT code divides it among the atoms, and another division would give other shares.", "zero_of_the_shifts": "The blank only adds HfO₂ to HfO₂, which should shift nothing, yet its vacuum step lies 0.26 ± 0.05 V from that of the stack with no layer, for an unknown cause. So the zero of these shifts is unsure by about that much, and those from the blank were mostly more negative than the measured ones.", "threshold_shift_of_all_cells_V": {"mean": -0.872, "standard_error": 0.086, "cells": 127, "mean_from_the_stack_with_no_layer": -0.613}, "r2SCAN": {"vacuum_step_hafnia_less_silica_eV": -0.467, "slab_gap_eV": 3.77, "highest_filled_state_shares": {"O": 0.93, "Si": 0.0, "Hf": 0.04, "Ca": 0.01, "Li": 0.02}, "lowest_empty_state_shares": {"O": 0.48, "Si": 0.03, "Hf": 0.37, "Ca": 0.01, "Li": 0.11}, "threshold_shift_V": -0.501, "largest_force_left_eV_per_angstrom": 0.104, "dopants": {"Ca": {"effective_coordination_number": 4.37, "oxygen_bond_angstrom": 2.324, "share_of_its_oxygens_on_Si": 0.36, "share_of_its_oxygens_on_Hf": 0.64}, "Li": {"effective_coordination_number": 3.12, "oxygen_bond_angstrom": 1.944, "share_of_its_oxygens_on_Si": 0.35, "share_of_its_oxygens_on_Hf": 0.71}}, "Si_O_Si_bridges": 45, "oxygens_on_one_Si": 6, "O_O_bonds": 0}, "structure_from_the_learned_potentials": {"cell_angstrom": [10.5, 10.5, 28.0], "elements": "O O O Si O O Si O O Si Si Si O O Si Si O Si O Si O Si Si Si O O Si O Si O O O Si Si O O Si O O Si O O Si O O O O O O O O O O Si O Si Si O O Si O O O O O O O O Si O O O O Hf Hf O O O O O O O O Hf Hf O O Hf O O O Hf O O O O Hf Hf O O O O Hf O Hf O O O Hf O Hf Hf O O O O O Hf Hf Hf O O O Hf Hf O O Hf O Hf O O O Hf O Hf O O O O Hf O Hf O Ca O Li Li O Ca Li Li O O Li Li O", "tags": "0110111100111100010000100000110111010111101111010000110011100111100010102121122122212112121111111122221112222122121112211221221112222211211222111111111111111", "positions_angstrom": [[9.99, 1.163, 5.467], [7.272, 0.968, 11.103], [0.251, 9.045, 15.414], [6.334, 0.602, 7.257], [10.026, 7.991, 9.42], [8.172, 4.999, 13.021], [7.946, 3.747, 12.001], [1.046, 9.393, 11.929], [8.33, 4.993, 7.96], [7.31, 4.896, 9.224], [0.24, 1.466, 9.269], [4.501, 8.804, 9.958], [7.945, 9.051, 10.434], [0.895, 2.523, 10.321], [10.016, 8.405, 7.848], [2.273, 7.023, 7.077], [2.165, 5.665, 6.179], [8.219, 6.629, 13.002], [5.89, 4.426, 8.543], [10.462, 2.546, 6.256], [2.137, 4.033, 8.248], [7.879, 7.685, 6.034], [4.136, 4.002, 11.705], [8.198, 4.75, 6.343], [9.816, 9.944, 7.347], [5.176, 10.099, 6.705], [4.969, 8.501, 6.927], [7.59, 0.715, 6.238], [7.0, 1.034, 12.699], [7.611, 6.435, 9.803], [8.616, 7.689, 7.471], [4.661, 2.587, 11.028], [0.384, 3.822, 11.156], [8.657, 7.603, 10.255], [2.608, 6.528, 8.602], [7.231, 4.026, 10.573], [9.007, 10.452, 6.022], [3.482, 3.636, 13.118], [3.201, 4.758, 10.588], [7.907, 0.093, 9.936], [2.913, 0.666, 11.584], [3.49, 7.952, 6.482], [5.26, 6.813, 12.298], [9.145, 7.183, 11.752], [9.323, 0.814, 9.691], [7.918, 0.091, 13.589], [8.546, 9.016, 5.27], [9.377, 3.341, 11.422], [6.987, 0.029, 8.622], [0.841, 7.789, 7.126], [8.214, 6.169, 5.5], [1.482, 3.083, 5.895], [5.015, 7.667, 10.962], [4.492, 0.998, 11.405], [6.249, 7.796, 6.189], [5.566, 3.624, 7.144], [2.173, 5.152, 9.412], [7.668, 2.262, 19.074], [1.292, 0.222, 9.437], [2.477, 4.132, 6.664], [10.492, 2.224, 7.839], [7.254, 2.645, 12.962], [4.952, 10.344, 10.299], [2.89, 8.846, 10.257], [2.802, 5.557, 15.231], [5.664, 2.043, 7.457], [4.088, 3.887, 6.516], [4.992, 8.235, 8.516], [1.936, 10.089, 10.805], [6.736, 4.058, 6.096], [0.706, 5.112, 10.165], [9.41, 3.754, 5.913], [3.584, 0.446, 20.716], [3.823, 3.805, 18.681], [2.172, 5.703, 21.201], [2.726, 5.766, 18.914], [9.994, 9.464, 18.302], [8.793, 2.205, 22.681], [8.794, 9.2, 22.682], [7.4, 0.281, 16.991], [1.057, 0.454, 20.916], [6.308, 3.955, 20.916], [0.735, 9.204, 22.728], [6.721, 5.794, 16.983], [10.088, 0.453, 22.308], [0.916, 4.159, 12.619], [7.91, 7.478, 16.961], [2.173, 9.203, 21.201], [5.372, 0.742, 12.772], [8.794, 5.705, 22.683], [5.826, 5.729, 15.204], [8.912, 3.822, 18.5], [5.155, 7.232, 17.184], [4.855, 2.119, 18.875], [1.549, 2.221, 15.22], [4.846, 9.366, 18.686], [3.753, 7.717, 18.624], [1.478, 5.612, 17.02], [8.836, 7.448, 20.724], [3.543, 9.201, 22.674], [8.836, 0.449, 20.725], [0.734, 2.204, 22.729], [1.083, 9.056, 17.138], [2.282, 2.198, 19.034], [4.23, 6.82, 15.342], [6.309, 0.456, 20.916], [3.583, 3.95, 20.718], [1.055, 3.953, 20.913], [4.836, 7.453, 22.303], [7.963, 5.712, 18.974], [7.424, 9.204, 21.209], [2.171, 2.204, 21.201], [7.635, 9.139, 19.151], [5.982, 2.204, 22.729], [0.31, 4.262, 18.107], [2.655, 3.829, 17.033], [8.028, 4.202, 16.723], [4.836, 0.452, 22.301], [10.088, 3.953, 22.307], [8.581, 0.444, 18.516], [9.815, 1.92, 17.763], [1.058, 7.453, 20.915], [6.309, 7.455, 20.918], [1.878, 3.936, 14.311], [4.836, 3.953, 22.302], [5.983, 5.703, 22.73], [1.905, 0.412, 17.151], [3.723, 0.51, 18.412], [5.452, 4.544, 17.882], [7.423, 2.204, 21.208], [3.541, 2.202, 22.672], [3.543, 5.705, 22.673], [0.736, 5.702, 22.728], [10.088, 7.452, 22.307], [4.133, 7.372, 13.367], [8.945, 7.635, 18.624], [3.585, 7.449, 20.716], [0.41, 4.858, 15.478], [0.138, 7.076, 17.584], [8.833, 3.952, 20.725], [7.423, 5.704, 21.21], [5.983, 9.206, 22.729], [1.199, 2.355, 17.254], [2.307, 9.096, 19.028], [9.861, 9.208, 13.373], [8.929, 7.193, 14.272], [2.499, 8.056, 12.226], [9.099, 4.683, 15.061], [6.727, 7.211, 12.813], [6.183, 2.226, 17.051], [9.582, 7.508, 15.843], [6.393, 9.122, 17.679], [5.215, 5.211, 12.025], [4.432, 0.89, 16.614], [3.01, 0.945, 15.46], [7.653, 10.166, 15.331], [2.644, 7.614, 16.79]]}, "structure_after_r2SCAN": {"cell_angstrom": [10.5, 10.5, 28.0], "elements": "O O O Si O O Si O O Si Si Si O O Si Si O Si O Si O Si Si Si O O Si O Si O O O Si Si O O Si O O Si O O Si O O O O O O O O O O Si O Si Si O O Si O O O O O O O O Si O O O O Hf Hf O O O O O O O O Hf Hf O O Hf O O O Hf O O O O Hf Hf O O O O Hf O Hf O O O Hf O Hf Hf O O O O O Hf Hf Hf O O O Hf Hf O O Hf O Hf O O O Hf O Hf O O O O Hf O Hf O Ca O Li Li O Ca Li Li O O Li Li O", "tags": "0110111100111100010000100000110111010111101111010000110011100111100010102121122122212112121111111122221112222122121112211221221112222211211222111111111111111", "positions_angstrom": [[9.99, 1.163, 5.467], [7.255, 0.984, 11.059], [-0.36, 9.523, 15.384], [6.334, 0.602, 7.257], [10.029, 7.972, 9.415], [8.097, 4.978, 12.923], [7.96, 3.68, 11.975], [1.058, 9.367, 11.886], [8.33, 4.993, 7.96], [7.31, 4.896, 9.224], [0.264, 1.458, 9.263], [4.561, 8.893, 9.945], [7.981, 9.066, 10.43], [0.91, 2.518, 10.309], [10.016, 8.405, 7.848], [2.273, 7.023, 7.077], [2.165, 5.665, 6.179], [8.236, 6.581, 13.002], [5.89, 4.426, 8.543], [10.462, 2.546, 6.256], [2.137, 4.033, 8.248], [7.879, 7.685, 6.034], [4.164, 4.129, 11.691], [8.198, 4.75, 6.343], [9.816, 9.944, 7.347], [5.176, 10.099, 6.705], [4.969, 8.501, 6.927], [7.59, 0.715, 6.238], [6.966, 1.018, 12.657], [7.607, 6.427, 9.818], [8.616, 7.689, 7.471], [4.63, 2.68, 11.035], [0.385, 3.815, 11.144], [8.654, 7.603, 10.249], [2.608, 6.528, 8.602], [7.335, 3.941, 10.502], [9.007, 10.452, 6.022], [3.587, 3.853, 13.153], [3.151, 4.82, 10.599], [7.922, 0.103, 9.922], [2.892, 0.714, 11.554], [3.49, 7.952, 6.482], [5.325, 6.929, 12.26], [9.13, 7.202, 11.757], [9.345, 0.811, 9.686], [7.919, 0.078, 13.499], [8.546, 9.016, 5.27], [9.431, 3.246, 11.537], [6.987, 0.029, 8.622], [0.841, 7.789, 7.126], [8.214, 6.169, 5.5], [1.482, 3.083, 5.895], [5.267, 7.89, 10.968], [4.461, 1.079, 11.353], [6.249, 7.796, 6.189], [5.566, 3.624, 7.144], [2.135, 5.16, 9.403], [7.44, 2.55, 18.883], [1.315, 0.207, 9.414], [2.477, 4.132, 6.664], [10.492, 2.224, 7.839], [7.207, 2.624, 12.934], [4.897, 10.483, 10.177], [2.955, 8.846, 10.286], [2.334, 5.984, 15.021], [5.664, 2.043, 7.457], [4.088, 3.887, 6.516], [4.992, 8.235, 8.516], [1.965, 10.089, 10.794], [6.736, 4.058, 6.096], [0.642, 5.089, 10.101], [9.41, 3.754, 5.913], [3.326, 0.748, 20.525], [3.599, 4.076, 18.501], [1.913, 6.004, 21.01], [2.443, 6.061, 18.683], [9.789, 9.724, 18.245], [8.534, 2.506, 22.49], [8.536, 9.502, 22.491], [7.325, 0.605, 16.77], [0.798, 0.755, 20.725], [6.049, 4.256, 20.725], [0.476, 9.505, 22.537], [6.46, 6.043, 16.821], [9.83, 0.754, 22.117], [0.988, 4.269, 12.543], [7.593, 7.776, 16.779], [1.914, 9.504, 21.01], [5.339, 0.744, 12.699], [8.535, 6.006, 22.492], [5.428, 5.825, 15.107], [8.693, 4.114, 18.337], [4.868, 7.475, 16.994], [4.606, 2.386, 18.647], [1.573, 2.318, 15.002], [4.594, 9.645, 18.513], [3.494, 8.033, 18.429], [1.206, 5.884, 16.921], [8.577, 7.749, 20.533], [3.284, 9.502, 22.483], [8.578, 0.75, 20.534], [0.476, 2.505, 22.538], [0.793, 9.377, 16.979], [2.025, 2.522, 18.801], [3.945, 7.053, 15.196], [6.05, 0.757, 20.725], [3.324, 4.252, 20.527], [0.796, 4.254, 20.722], [4.577, 7.754, 22.112], [7.712, 6.013, 18.793], [7.166, 9.505, 21.018], [1.912, 2.505, 21.01], [7.377, 9.461, 18.945], [5.724, 2.505, 22.538], [0.102, 4.605, 18.075], [2.554, 4.127, 16.773], [7.816, 4.505, 16.558], [4.577, 0.753, 22.11], [9.83, 4.254, 22.116], [8.404, 0.758, 18.36], [9.625, 2.241, 17.586], [0.799, 7.754, 20.724], [6.051, 7.756, 20.727], [1.897, 4.081, 14.266], [4.577, 4.254, 22.111], [5.724, 6.004, 22.539], [1.643, 0.696, 16.965], [3.444, 0.783, 18.227], [5.259, 4.854, 17.835], [7.164, 2.506, 21.017], [3.282, 2.502, 22.48], [3.284, 6.006, 22.482], [0.477, 6.003, 22.537], [9.83, 7.754, 22.116], [4.075, 7.46, 13.188], [8.644, 7.936, 18.439], [3.326, 7.75, 20.525], [0.294, 4.522, 15.584], [-0.176, 7.356, 17.3], [8.575, 4.253, 20.534], [7.165, 6.005, 21.019], [5.724, 9.507, 22.538], [0.97, 2.722, 16.958], [2.034, 9.396, 18.843], [9.767, 9.224, 13.204], [9.076, 6.948, 14.275], [2.433, 7.931, 12.059], [9.057, 4.945, 15.058], [6.761, 7.241, 12.936], [5.965, 2.435, 16.844], [9.174, 7.88, 15.753], [6.15, 9.546, 17.379], [5.268, 5.35, 11.848], [4.261, 1.024, 16.455], [2.858, 1.044, 15.326], [8.372, 10.58, 15.337], [2.369, 7.989, 16.598]]}, "run_times": ["melt and quench of 2 cells with the learned potential PET-MAD, 64 runs (157 atoms): 1,968 to 5,883 s each on 4 vCPUs (AMD EPYC, Intel Xeon).", "r²SCAN relaxation, 127 runs (157 atoms): 94 to 970 s each on 16 vCPUs (AMD EPYC, Intel Xeon).", "HSE06 single point, 4 runs (157 atoms): 369 to 795 s each on 16 vCPUs (AMD EPYC, Intel Xeon)."]}